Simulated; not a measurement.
{"formula": "CaEu2Cu2O6", "space_group": "C2/c", "property": "relaxed structure and formation energy", "method": {"name": "r²SCAN", "program": "dft", "known_error": "On oxides and halides in our tests, it missed measured formation enthalpies by 0.07 eV per atom and volumes by 1% on average. Its competing phases and elements may have used any of our builds. Put on one zero, their energies agreed within 0.13 meV per atom in nine of ten, but about one magnetic run in fifty ended in another state."}, "notes": ["A learned potential took the relaxation's first steps, and DFT finished it. No distortion of lower symmetry was looked for, except any that an order of spins or orbitals brings, so the crystal may be unstable against one.", "The hull is built from a list of measured and predicted phases of these elements, in the same method. Most of those were relaxed by a learned potential and then loosely by DFT, which in a few left the potential's cell as it was.", "In our tests the cohesive energies of 22 transition metals missed by 0.4 eV per atom on average, and a compound carries its elements' errors in proportion.", "A label such as O1 counts that element's sites, in the structure's order.", "Our list of phases has no other structure of this formula, so none was compared.", "r²SCAN can make the volume of a compound of divalent Eu 5% too small. It also binds trivalent Eu too weakly, by about 0.6 eV for each Eu atom beyond its usual error, in our test against measurement. r²SCAN binds monovalent Cu in oxides too weakly against divalent Cu and the metal, by about 0.1 eV for each Cu atom in our test against measurement. So it makes Cu₂O unstable against CuO and Cu, though the real one is stable.", "r²SCAN can give a metal moments that are too large, or that the real one lacks, and can choose the wrong order."], "caution": "Some of these results are doubtful; see the notes after them.", "values": {"formation_energy_eV_per_atom": -2.265, "energy_above_hull_meV_per_atom": 42, "cohesive_energy_eV_per_atom": 5.11, "band_gap_eV": 0.0, "states_at_fermi_level_per_eV_per_atom": 0.37, "unenhanced_sommerfeld_coefficient_mJ_per_K2_per_mol_of_atoms": 0.88, "density_g_per_cm3": 6.81, "volume_Å3_per_atom": 12.57, "magnetic_order": "ferromagnetic", "kind_of_order_is_decided_in_this_method": false, "net_moment_μB_per_formula_unit": 14.0, "dimensions_of_bonding": 3, "is_polar": false, "nearest_neighbours_Å": {"Cu–O": 1.9, "Eu–O": 2.3, "Ca–O": 2.32}, "neighbours": {"Ca": "8 O at 2.32 to 2.69 Å", "Eu": "8 O (7 at 2.30 to 2.54 and 1 at 3.02 Å)", "Cu": "4 O at 1.90 to 1.97 Å [CuO₄ square]", "O1": "2 Cu at 1.91 and 1.94 Å (92° apart), 2 Ca at 2.32 and 2.69 Å and 1 Eu at 2.43 Å", "O2": "1 Cu at 1.90 Å, 3 Eu (1 at 2.30, 1 at 2.50 and 1 at 3.02 Å) and 2 Ca at 2.37 and 2.63 Å", "O3": "1 Cu at 1.97 Å and 4 Eu (2 at 2.38, 1 at 2.49 and 1 at 2.54 Å)"}, "shortest_distances_of_other_pairs_Å": {"Cu–Cu": 2.77, "Eu–Cu": 3.07, "Ca–Ca": 3.12, "Ca–Cu": 3.17, "Ca–Eu": 3.37, "Eu–Eu": 3.46}, "lowest_mixture_of_other_formulas": [{"formula": "Eu2CuO4", "space_group": "I4/mmm", "share_of_atoms": 0.636, "formation_energy_eV_per_atom": -2.476, "structure_is_from": "the Materials Project"}, {"formula": "Ca2CuO3", "space_group": "Immm", "share_of_atoms": 0.218, "formation_energy_eV_per_atom": -2.418, "structure_is_from": "the Materials Project"}, {"formula": "CaCu3O4", "space_group": "Pm-3n", "share_of_atoms": 0.145, "formation_energy_eV_per_atom": -1.402, "structure_is_from": "the Materials Project"}], "energy_above_that_mixture_meV_per_atom": 42}, "measured": ["Measured at an unlisted temperature: a = 15.340 Å, b = 6.148 Å, c = 6.084 Å and β = 108.26° (Xu et al., Chemistry of Materials 18, 4585, 2006; COD 4002442). The relaxed volume is 1.5% larger. In the measured cell, the relaxed fractional coordinates put every atom within 0.12 Å of its measured place.", "Measured: volume 12.38 Å³/atom (diffraction)."], "structure": {"cell": {"a": 15.28, "b": 6.148, "c": 6.131, "beta": 106.25}, "sites": [["Ca", "4e", 0, 0.045, 0.25], ["Eu", "8f", 0.1957, 0.1878, 0.7196], ["Cu", "8f", 0.0825, 0.4078, 0.9987], ["O", "8f", 0.0408, 0.3057, 0.5341], ["O", "8f", 0.1229, 0.1141, 0.0305], ["O", "8f", 0.2026, 0.489, 0.4823]], "relaxed_in": "r²SCAN", "before_relaxation": {"source": "a measured one from the Crystallography Open Database", "space_group": "C2/c", "cell": {"a": 15.34, "b": 6.148, "c": 6.084, "beta": 108.26}, "sites": [["Ca", "4e", 0, 0.0345, 0.25], ["Eu", "8f", 0.2011, 0.1884, 0.7189], ["Cu", "8f", 0.0823, 0.4093, 0.9893], ["O", "8f", 0.0435, 0.3028, 0.5533], ["O", "8f", 0.1238, 0.1178, 0.0423], ["O", "8f", 0.2019, 0.4828, 0.4664]]}}, "notes_on_the_results": {"notes": ["The states at the Fermi level are averaged over about 0.1 eV. Its bands overlap so little that this average may be what gives it most of them, so they and the Sommerfeld coefficient are only rough.", "Through its 8 O, Ca shares faces with 2 Ca and 2 Eu, edges with 2 Eu and 4 Cu, and corners with 6 Eu and 4 Cu. Through its 8 O, Eu shares faces with 1 Ca and 3 Eu, edges with 1 Ca, 3 Eu and 3 Cu, and corners with 3 Ca, 2 Eu and 3 Cu. Through its 4 O, Cu shares edges with 2 Ca, 3 Eu and 1 Cu, and corners with 2 Ca and 3 Eu.", "The formation energy is relative to fcc Ca, distorted bcc Eu (antiferromagnetic in r²SCAN), fcc Cu and O₂ molecules.", "The relaxed crystal is itself among the listed phases, one from the Materials Project, and the Materials Project or the COD lists a sample in its space group.", "Its Eu has a moment of about 6 μB, which marks it as trivalent, or nearly so. The real trivalent ion has no moment in its ground state, since its orbital moment, which is left out here, cancels its spin. r²SCAN also puts its one empty majority-spin 4f level at or just above the Fermi level, which closes any real gap or makes it far too narrow.", "The magnetic order is undecided, since the lowest states are too close to rank with confidence.", "It has no gap, as the valence and conduction bands overlap, by at least 0.03 eV. r²SCAN puts europium's filled 4f states too high, which often closes a gap, and then makes its magnetic order unreliable. In that functional the crystal's electrons nearly fill whole bands, so the real one may well be a semiconductor."]}, "run_times": {"relaxation_and_ground_state": ["The learned potential PET-OMat, first guess at the structure, which DFT may not use (22 atoms): 10 s on 4 vCPUs (AMD EPYC).", "r²SCAN single point (22 atoms, 36 k-points, spin-polarised): 31 s on 4 vCPUs (AMD EPYC).", "r²SCAN single point, 62 runs (spin-polarised): from 12 s (22 atoms, 108 k-points, light settings) to 3.1 min (22 atoms, 384 k-points) on 16 vCPUs, summing to 42 min.", "r²SCAN relaxation, 2 runs (22 atoms, spin-polarised): 48 s (144 k-points, 6 steps) and 2.6 min (147 k-points, 7 steps) on 16 vCPUs (AMD EPYC).", "r²SCAN single point with band energies, 2 runs (22 atoms, 384 k-points, spin-polarised): 56 s (bands at 5 k-points) and 73 s (bands at 229 k-points) on 16 vCPUs (AMD EPYC).", "Together these used 13 vCPU-hours."]}}